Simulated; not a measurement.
{"formula": "Nd2CuO4", "space_group": "I4/mmm", "property": "relaxed structure and ground state", "method": {"name": "PBE+D3", "program": "our DFT code", "in_general": "The crystal is relaxed with density functional theory in our DFT code, a plane-wave PAW code, using PBE+D3, with spin. That is PBE, a GGA functional, with the D3(BJ) correction for dispersion forces. DFT starts from a learned potential's guess (PET-MAD or PET-OMat) where that lies near the starting structure, and from the starting structure too where the guess goes far. A few collinear magnetic orders are tried wherever a moment survives, and the relaxation keeps the starting symmetry unless such an order lowers it. All this is at 0 K, for perfectly ordered crystals, without zero-point energy, spin–orbit coupling or a Hubbard U.", "caveats": ["Holding 4f in the core can leave false steps in formation energy against La and Lu, which keep it in the valence. We haven't measured them in PBE+D3. A frozen 4f shell overstates the lanthanides' contraction. In our r²SCAN tests against measured cells, insulators' volumes were typically 2% too large with Pr or Nd and 1 to 2% too small with Dy to Tm, against 0.5% too large with Y, La or Lu.", "Our PAW files hold the 4f electrons of Nd in the core, as those of a trivalent ion, so its 4f moments and levels are left out unless a method treats that shell by name."]}, "notes": ["Nd is calculated as trivalent, with its 4f electrons held in the core, so their moment and levels are left out. Its PAW file is pslibrary's, regenerated by Quantum ESPRESSO 7.5's atomic code with an added f projector that was set by agreement with VASP.", "Holding 4f in the core can leave false steps in formation energy against La and Lu, which keep it in the valence. We haven't measured them in PBE+D3. A frozen 4f shell overstates the lanthanides' contraction. In our r²SCAN tests against measured cells, insulators' volumes were typically 2% too large with Pr or Nd and 1 to 2% too small with Dy to Tm, against 0.5% too large with Y, La or Lu."], "values": {"volume_Å3_per_atom": 13.67, "density_g_per_cm3": 7.22, "formation_energy_eV_per_atom": -2.594, "band_gap_eV": 0.0, "magnetic_order_without_4f_moments": "none"}, "structure": {"cell": {"a": 3.953, "c": 12.249}, "sites": [["Nd", "4e", 0, 0, 0.3507], ["Cu", "2a", 0, 0, 0], ["O", "4c", 0, 0.5, 0], ["O", "4d", 0, 0.5, 0.25]], "relaxed_in": "PBE+D3", "starting_structure": "a measured one from the Crystallography Open Database", "before_relaxation": {"space_group": "I4/mmm", "cell": {"a": 3.949, "c": 12.187}, "sites": [["Nd", "4e", 0, 0, 0.3511], ["Cu", "2a", 0, 0, 0], ["O", "4c", 0, 0.5, 0], ["O", "4d", 0, 0.5, 0.25]]}}, "measured": ["Measured at 293 K: a = 3.949 Å and c = 12.187 Å (Makarova et al., Acta Crystallographica B, 1996; COD 2101454). The relaxed volume is 0.7% larger. In the measured cell, the relaxed fractional coordinates put every atom within 0.01 Å of its measured place."], "notes_on_the_results": {"notes": ["Relaxed Nd₂CuO₄: space group I4/mmm, 7 atoms in the primitive cell, 13.67 Å³ per atom, 7.22 g/cm³", "Neighbours: Nd has 8 O (4 at 2.33 and 4 at 2.69 Å) [NdO₈ cube]. Cu has 4 O at 1.98 Å [CuO₄ square]. O1 has 2 Cu at 1.98 Å (180° apart) and 4 Nd at 2.69 Å. O2 has 4 Nd at 2.33 Å. The shortest Nd–Cu distance is 3.34 Å, Nd–Nd 3.66 Å and Cu–Cu 3.95 Å.", "Formation energy: −2.594 eV per atom, from double hcp Nd (space group P6_3/mmc), fcc Cu (space group Fm-3m) and O₂ molecules.", "Magnetism: no moments. Nd's 4f moment is left out, since its 4f electrons are held in the core.", "No state is clearly lower than this one, of those found from five collinear starts. On the structure relaxed from parallel spins, rougher runs with fewer k-points give the states these energies in meV per Cu, by the share of Cu–Cu pairs that are opposed: all at 3.95 Å (0.2 μB on Cu), −9.2; no moments, 0. With each relaxed and with the full k-points, the lowest of them lies 0.3 meV per Cu below this state, which is too little to count.", "Band gap (PBE+D3): none, so it is a metal. The density of states at the Fermi level, averaged over about 0.1 eV, is 0.11 per eV per atom."]}, "run_times": {"this_calculation": ["Our DFT code, PBE+D3 single point, 11 runs: from 2 s (7 atoms, 243 k-points, light settings) to 16 s (14 atoms, 128 k-points, spin-polarised, light settings) on 4 vCPUs (Intel Xeon), summing to 81 s.", "Our DFT code, PBE+D3 single point, 4 runs (14 atoms, spin-polarised): from 16 s (512 k-points) to 68 s (504 k-points) on 16 vCPUs (Intel Xeon), summing to 2.5 min.", "Our DFT code, PBE+D3 relaxation (7 atoms, 400 k-points, 7 steps): 14 s on 4 vCPUs (Intel Xeon).", "Our DFT code, PBE+D3 single point with band energies (7 atoms, 512 k-points, bands at 210 k-points): 9 s on 4 vCPUs (Intel Xeon).", "s-dftd3, D3 dispersion energies at several volumes (7 atoms): 1 s on 4 vCPUs (AMD EPYC).", "Together these used 47 vCPU-minutes."]}}